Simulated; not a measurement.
{"formula": "Nd3CuGeS7", "space_group": "P6_3", "property": "large polarons", "method": {"name": "r²SCAN, by Fröhlich's model and Feynman's solution of it, from the band masses, the Born charges and the vibrations at Γ", "program": "our DFT code", "known_error": "In our tests on six simple semiconductors and halides, the electrons' coupling lay within 20% of the value that follows from measurements in five (listed by Devreese, arXiv:cond-mat/0004497) and was half of it in CuCl (whose measured phonon we took from memory), and holes, edges of d or f bands and compounds of Pb, Bi or Po weren't tested; none of those tests used our PAW files with 4f in the core."}, "notes": ["With 4f held in the core, the band edges are those of the other electrons, and the real crystal may have a 4f level between them.", "Masses are in electron masses, at the polar phonons' energy from each band edge, and α is the Fröhlich coupling. The model leaves out short-range forces, which can trap a carrier whatever its α.", "Here k is in the reciprocal vectors of the cell that is given.", "The remaining notes are on the crystal's structure and ground state.", "Nd is calculated as trivalent, with its 4f electrons held in the core, so their moment and levels are left out. Its PAW file is pslibrary's, regenerated with an added f projector that was set by agreement with VASP.", "r²SCAN puts Cu's and Ag's filled d levels too high, so such a compound's gap is typically 0.6 to 1.1 eV too narrow, and can close."], "values": {"electron_frohlich_coupling": 1.39, "electron_polaron_binding_meV": 43, "electron_polaron_mass_m_e": 0.93, "hole_frohlich_coupling": 1.92, "hole_polaron_binding_meV": 59, "hole_polaron_mass_m_e": 1.8, "mean_longitudinal_polar_phonon_meV": 30}, "structure": {"cell": {"a": 10.191, "c": 5.857}, "sites": [["Nd", "6c", 0.1276, 0.3567, 0], ["Cu", "2a", 0, 0, 0.4686], ["Ge", "2b", "1/3", "2/3", 0.5832], ["S", "2b", "1/3", "2/3", 0.2106], ["S", "6c", 0.0905, 0.2514, 0.4795], ["S", "6c", 0.1051, 0.5838, 0.7354]], "relaxed_in": "r²SCAN", "starting_structure": "a calculated one from the Materials Project"}, "ground_state": {"method": "r²SCAN", "program": "our DFT code", "energy_above_hull_meV_per_atom": 0, "magnetic_order_without_4f_moments": "none"}, "notes_on_the_results": {"notes": ["ε∞ is 7.01 and ε₀ is 15.0, and 1/ε∞ − 1/ε₀, as a mean over directions, is 0.0757. The longitudinal polar modes that screen most lie between 17 and 48 meV.", "Electrons, at K: the conductivity mass is 0.72, and α uses ⟨√m⟩² = 0.72. Summed over the polar modes, α is 1.39, and with a mean phonon of 30 meV the length √(ħ/2mω) is 13.1 Å. The polaron is bound by 43.3 meV, and its mass is 0.93.", "Holes, at a point near k = (0, 0, 0.29): the conductivity mass is 1.2, and α uses ⟨√m⟩² = 1.3. Summed over the polar modes, α is 1.92, and with a mean phonon of 30 meV the length √(ħ/2mω) is 9.9 Å. The polaron is bound by 59.1 meV, and its mass is 1.8. With the band's anisotropy, the coupling is taken to add to the polaron's mass as α = 2.15 would in a round band. By direction and band, the masses run from about 0.84 to 3.6 or more, so one mass stands for them only roughly."]}, "run_times": {"this_property": ["Our DFT code, r²SCAN DFPT Γ-point phonons, permittivity and Born charges with their ground state (24 atoms, 45 k-points, 288-point k-mesh for the field's response in a reduced basis): 43 min on 16 vCPUs (Intel Xeon).", "Our DFT code, r²SCAN single point with band energies, 2 runs (24 atoms, 36 k-points): 35 s (bands at 71 k-points) and 45 s (bands at 63 k-points) on 16 vCPUs.", "Our DFT code, r²SCAN single point with band energies (24 atoms, 36 k-points, bands at 1 k-point): 25 s on 4 vCPUs (Intel Xeon).", "Together these used 12 vCPU-hours."]}}